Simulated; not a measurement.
{"series": "Rh(acac)(cod)* + O* → Rh(cyclo[CCH2CH2CHCHCH2CH2CH])(acac)* + OH* (acac is acetylacetonate, C5H7O2) (cod is 1,5-cyclooctadiene, C8H12) on Rh(211)", "what_changes": "the layer that covers the face", "about": "These values are gathered from the members' own records, and the series may have further members that aren't given here. A pair of members is compared in the methods that have both. The methods disagree on it if two put it in opposite orders, each by more than any stated margin, and it's otherwise too close to tell if one is within that margin. Signs are counted likewise. A percentage is null where the mean size is within the margin. Agreement between methods doesn't show that they're right.", "quantities": [{"quantity": "the top above the reactants, in eV", "methods_and_checks": ["Plane-wave PAW DFT. rev-vdW-DF2 made the structures and vibrations, from starts that learned potentials proposed, and r²SCAN+rVV10, optB88-vdW and RPBE are single points on those structures. optB88-vdW is close kin to rev-vdW-DF2, so their agreement shows little. RPBE has no dispersion, so it binds large fragments too weakly, to the slab and to each other. A star marks what is adsorbed. Energies are electronic, with no zero-point energy unless they say so. PET-MAD ran with D3 dispersion. A covered cell keeps its whole layer, and no barrier to getting through that is counted. Against 15 barriers of small molecules on Ru, Rh, Ir and NiAl, derived from measurements (three are those of functionals that match molecular beams, one of them RPBE), the mean absolute error was 0.41 eV (46% of the mean size) in rev-vdW-DF2, 0.50 (55%) in r²SCAN+rVV10, 0.35 (39%) in optB88-vdW and 0.16 (18%) in RPBE. On average rev-vdW-DF2 put the 7 from the gas 0.56 eV (77%) too low, the 5 splittings on the surface 0.29 eV (31%) too low and the 3 recombinations 0.28 eV (22%) too high. In rev-vdW-DF2, 29 differences between them of over 0.2 eV (0.87 on average) were 58% off, and 86% had the right sign. So rev-vdW-DF2 missed our pass mark (0.2 eV and 25%, with differences under 50% off and 85% right in sign). RPBE met it. Trends between faces are barely tested. No measured case had a halogen, a precursor or a large ligand, or was on Mo or a silicide. That check is of clean faces. Among spectators only two values were checked, water's binding among O on Ru and CO's barrier to burning among O on Rh (with 0.44 of a layer, against the measured 0.5), and the mean absolute error was 0.18 eV (20% of the mean size) in rev-vdW-DF2, 0.33 (37%) in r²SCAN+rVV10, 0.18 (21%) in optB88-vdW and 0.27 (30%) in RPBE. These are too few for a pass."], "members": [{"member": "none", "rev-vdW-DF2": 1.27, "r²SCAN+rVV10": 1.35, "optB88-vdW": 1.27, "RPBE": 1.3}, {"member": "O*, 14 in the cell, or 7.9 a nm²", "note": "Its own record lists doubts. ", "rev-vdW-DF2": 2.07, "r²SCAN+rVV10": 2.07, "optB88-vdW": 2.34, "RPBE": 3.47}], "agreement": {"margin": 0.05, "all methods but RPBE": {"on_each_member's_sign": {"agree": 2, "disagree": 0}, "on_each_pair's_order": {"agree": 1, "disagree": 0}}, "all methods": {"on_each_member's_sign": {"agree": 2, "disagree": 0}, "on_each_pair's_order": {"agree": 1, "disagree": 0}}, "r²SCAN+rVV10 against rev-vdW-DF2": {"on_each_member's_sign": {"agree": 2, "disagree": 0}, "on_each_pair's_order": {"agree": 1, "disagree": 0}, "mean_difference": 0.04, "mean_absolute_difference_as_percent_of_the_mean_size": 2.4, "mean_absolute_difference_in_changes_between_members_as_percent_of_their_mean_size": 10.0}, "optB88-vdW against rev-vdW-DF2": {"on_each_member's_sign": {"agree": 2, "disagree": 0}, "on_each_pair's_order": {"agree": 1, "disagree": 0}, "mean_difference": 0.135, "mean_absolute_difference_as_percent_of_the_mean_size": 8.1, "mean_absolute_difference_in_changes_between_members_as_percent_of_their_mean_size": 33.8}, "RPBE against rev-vdW-DF2": {"on_each_member's_sign": {"agree": 2, "disagree": 0}, "on_each_pair's_order": {"agree": 1, "disagree": 0}, "mean_difference": 0.715, "mean_absolute_difference_as_percent_of_the_mean_size": 42.8, "mean_absolute_difference_in_changes_between_members_as_percent_of_their_mean_size": 171.3}}}]}